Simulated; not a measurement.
{"subject": "A step of wet etching: the Si–Si bond of SiH₂–SiH₂ in the ring SiH₂(SiH₂)₅, attacked in water by OH⁻, with 3 further water molecules", "context": "The cluster is a free molecule that stands for one site of amorphous silicon, with no lattice to hold it. The etchant is met in TMAH, KOH and ammonia baths. Clusters and etchants are crossed systematically, so this needn't be a workable etch, and one step's rate isn't a film's etch rate.", "cluster_smiles": "[SiH2]1[SiH2][SiH2][SiH2:2][SiH2:1][SiH2]1", "etchant_smiles": "[OH-:3]", "numbered_atoms": "1 is the centre, 2 leaves it, and 3 or an atom like it attacks. Protons on N, O, S and halogens are free to move, so the names are of the starting forms.", "total_charge": -1, "method": {"search": "A learned potential (OrbMol-v2), with a correction for the solvent that we fitted to DFT, searched at random for the complexes, intermediates and saddles, with protons passing directly or by way of the other molecules. It kept only paths on which the named etchant breaks the named bond, though a water may bind the centre too, and which leave the cluster's other bonds whole. So an attack by another of the molecules, on another bond or on a capping group may be faster. Most of that search ran on a quicker network that we taught to copy the potential, which then refined the lowest. All structures are closed shells, so no path by way of radicals, or of the solid's own electrons and holes, was searched.", "structures_and_vibrations": "B3LYP-D4 in PySCF, in a C-PCM continuum of water with SMD's radii (but at least 2 Å for metals), then converged the lowest candidates, followed each saddle downhill to both its ends by relaxations in short steps, and gave the vibrations, by differences of its forces. Its basis is def2-SVP on H to F, and def2-TZVP on heavier atoms without the main groups' f functions, with diffuse functions on N, chalcogens and halogens. Every structure, vibration and energy here is from DFT or beyond. ", "energies": "Final energies are single points by PySCF, in the def2-TZVPD basis with density fitting, in SMD's continuum of water at 25 °C, with SMD18's radii for Br and I and at least 2 Å for each metal. Elements past Kr have def2's scalar-relativistic core potentials, and there is no other relativity, no spin–orbit coupling and no counterpoise correction. The second continuum is C-PCM, with 1.2 times the van der Waals radii (1.32 Å for H, and at least 2.4 Å for metals) and no surface tensions. The values in a vacuum are on the same structures. There most ions with two or more negative charges don't bind their last electrons, which only the basis holds in. CCSD(T) is a composite estimate of its basis limit in a vacuum, with ωB97M-V's solvation energy added: Hartree–Fock in quadruple zeta, MP2's correlation extrapolated from triple and quadruple zeta (both by PySCF), and Psi4's DLPNO-CCSD(T) less its local MP2 in triple zeta, with its normal cut-offs, but for a tight one on pairs and looser ones on triples. The bases are jun-cc-pV(n+d)Z for H, B to F and Al to Cl, cc-pwCVnZ for the d block, and aug-cc-pwCVnZ less its highest diffuse shell for the heavier p block, with core potentials from Cu on. The d block's outer cores and the heavier p block's d shells are correlated, and other cores are frozen. On 14 small reactions of ours, the local approximation was 0.014 eV (0.6% of their mean size) from canonical CCSD(T) on average, and at most 0.04 eV (3%), and bound every complex a little too weakly.", "charges_and_bond_orders": "Charges, Wiberg's bond orders (both in intrinsic atomic orbitals) and frontier levels are ωB97M-V's in SMD. Atoms are numbered by their lines in that point's own structure, and angles are in degrees.", "free_energies": "A free energy adds to each method's energy the zero-point and thermal terms of a rigid rotor and harmonic oscillator, with Grimme's free-rotor entropy for soft modes, at 1 mol/L. Each state is the lowest arrangement that was found for it, with no symmetry number or entropy of conformers, so values are for one bond. Changes of conformer and of hydrogen bonds, the moves of protons away from an intermediate's centre or within the reactants' and products' complexes, and a metal's uptake of water are all taken to be fast.", "barriers_and_rates": "The barrier is the largest rise in free energy along the path, from the separate reactants, their complex, or any intermediate that is reached before that rise's top. B3LYP-D4, with estimated thermal terms, judges which minima off the path are so reached. But where such a minimum seemed deep enough to raise the barrier, and its way in lay within about 30 kJ/mol of that top, ωB97M-V at 25 °C settles it for all methods. Every method's barrier is along the path that is lowest by ωB97M-V, which needn't be its own lowest. Rates are Eyring's, with no tunnelling or recrossing. The continuum is that of pure water at 25 °C at every temperature, which is a rough stand-in for a hot or concentrated bath, and its own entropy is counted in the energy. Bringing molecules together costs a gas's entropy here, so a barrier from the separate reactants probably grows too fast with temperature, by roughly 15 kJ/mol in 100 K, and these rates give no reliable activation energy."}, "known_errors": "These calculations missed their check against measurements, in every method. On 31 measured rates of molecules in water, ωB97M-V's barriers are 13 kJ/mol (17%) off on average, which is over a hundredfold in rate. It orders 49 of 53 clearly different pairs of molecules' rates rightly, but its differences are about as far off as the measured ones are large. Against 19 etch rates of Si, Ge and their compounds, each taken as one site's barrier, it's 27 kJ/mol (30%) off, and orders only 16 of 21 clear pairs rightly, so it doesn't predict selectivities. Its 22 activation energies are 30 kJ/mol (51%) too low on average. No molecule tested an oxidation, fluoride's attack on Si, or any bond of Si or Ge but Si–O, and nothing tested HfO₂, ZrO₂, a low-k film or any III–V compound but AlN. For Si–Si and Si–H bonds, ωB97M-V's barriers are 4 kJ/mol (5%) off on average against five etch rates of silicon, in baths with no oxidant. Water's own path also runs in such a bath, so a barrier above water's doesn't mean that this etchant slows the step. In our own tests, three new searches in place of the one, with an earlier and less thorough way of following them up, moved 102 barriers by 4 kJ/mol (6%) on average, 13 of them by over 10, and by at most 26. Converging and vibrating the structures again in a triple-zeta basis on every atom moved 21 smaller cases' barriers by 1.2 kJ/mol (1.4%) on average, and by at most 4. The forces leave out the grid's response. Adding it, on a finer grid, moved 34 structures' free energies by 0.3 kJ/mol on average (0.4% of a typical barrier), and by at most 3.", "separate_reactants": {"about": "The zero of every level is the cluster alone at 1 mol/L, and the etchant together with its waters at 1 mol/L, each in the continuum.", "cluster": {"centre": "Si5", "centre's_charge": 0.22, "centre's_neighbours": [{"atoms": "Si5–Si4", "group": "SiH₂(Si), which leaves", "length_ang": 2.348, "bond_order": 1.0, "charge": 0.22}, {"atoms": "Si5–Si6", "group": "SiH₂(Si)", "length_ang": 2.348, "bond_order": 1.0, "charge": 0.22, "angle_from_the_leaving_atom": 110}, {"atoms": "Si5–H15", "group": "H", "length_ang": 1.489, "bond_order": 0.96, "charge": -0.12, "angle_from_the_leaving_atom": 109}, {"atoms": "Si5–H16", "group": "H", "length_ang": 1.49, "bond_order": 0.96, "charge": -0.1, "angle_from_the_leaving_atom": 111}], "highest_filled_eV": -9.508, "lowest_empty_eV": 0.819}, "etchant_with_its_waters": {"molecules": "OH⁻ + 3 H₂O", "highest_filled_eV": -9.85}}, "mechanism": "associative: the centre takes a new group, and the bond breaks afterwards", "lowest_path_found": [{"point": "the reactants' complex", "molecules": "Si₆H₁₂ + OH⁻ + 3 H₂O", "free_energy_at_25_C_kJ_per_mol": {"ωB97M-V": 28.9, "PBE0-D3(BJ)": 29.2, "r²SCAN-D4": 28.7, "LC-ωPBE-D3(BJ)": 30.6, "ωB97M-V in C-PCM": 39.2}, "energy_without_thermal_terms_by_ωB97M-V_kJ_per_mol": -23.3, "centre": "Si5", "centre's_charge": 0.22, "centre's_neighbours": [{"atoms": "Si5–Si4", "group": "SiH₂(Si), which leaves", "length_ang": 2.348, "bond_order": 1.0, "charge": 0.21}, {"atoms": "Si5–Si6", "group": "SiH₂(Si)", "length_ang": 2.348, "bond_order": 1.0, "charge": 0.21, "angle_from_the_leaving_atom": 110}, {"atoms": "Si5–H19", "group": "H", "length_ang": 1.491, "bond_order": 0.96, "charge": -0.1, "angle_from_the_leaving_atom": 110}, {"atoms": "Si5–H20", "group": "H", "length_ang": 1.484, "bond_order": 0.96, "charge": -0.11, "angle_from_the_leaving_atom": 110}]}, {"point": "saddle 1", "what": "Between the two ends of its descents, Si5–O7 forms.", "unstable_mode_per_cm": "100i", "that_mode_mostly_changes": ["Si5–O7"], "free_energy_at_25_C_kJ_per_mol": {"ωB97M-V": 49.7, "PBE0-D3(BJ)": 55.4, "r²SCAN-D4": 50.9, "LC-ωPBE-D3(BJ)": 57.6, "ωB97M-V in C-PCM": 43.0}, "energy_without_thermal_terms_by_ωB97M-V_kJ_per_mol": -19.2, "centre": "Si5", "centre's_charge": 0.31, "centre's_neighbours": [{"atoms": "Si5–Si4", "group": "SiH₂(Si), which leaves", "length_ang": 2.343, "bond_order": 0.98, "charge": 0.22}, {"atoms": "Si5–Si6", "group": "SiH₂(Si)", "length_ang": 2.343, "bond_order": 0.98, "charge": 0.22, "angle_from_the_leaving_atom": 119}, {"atoms": "Si5–O7", "group": "OH", "length_ang": 2.311, "bond_order": 0.16, "charge": -0.9, "hydrogen_bonds_accepted": 2, "angle_from_the_leaving_atom": 84}, {"atoms": "Si5–H19", "group": "H", "length_ang": 1.485, "bond_order": 0.94, "charge": -0.13, "angle_from_the_leaving_atom": 117}, {"atoms": "Si5–H20", "group": "H", "length_ang": 1.533, "bond_order": 0.84, "charge": -0.23, "angle_from_the_leaving_atom": 99}]}, {"point": "intermediate 1", "what": "an adduct", "molecules": "Si₆H₁₃O⁻ + 3 H₂O", "free_energy_at_25_C_kJ_per_mol": {"ωB97M-V": 27.4, "PBE0-D3(BJ)": 31.7, "r²SCAN-D4": 30.3, "LC-ωPBE-D3(BJ)": 42.8, "ωB97M-V in C-PCM": 20.8}, "energy_without_thermal_terms_by_ωB97M-V_kJ_per_mol": -40.9, "centre": "Si5", "centre's_charge": 0.55, "centre's_neighbours": [{"atoms": "Si5–Si4", "group": "SiH₂(Si), which leaves", "length_ang": 2.553, "bond_order": 0.71, "charge": 0.01}, {"atoms": "Si5–Si6", "group": "SiH₂(Si)", "length_ang": 2.351, "bond_order": 0.95, "charge": 0.15, "angle_from_the_leaving_atom": 90}, {"atoms": "Si5–O10", "group": "OH", "length_ang": 1.854, "bond_order": 0.4, "charge": -0.88, "hydrogen_bonds_accepted": 2, "angle_from_the_leaving_atom": 174}, {"atoms": "Si5–H19", "group": "H", "length_ang": 1.494, "bond_order": 0.89, "charge": -0.18, "angle_from_the_leaving_atom": 86}, {"atoms": "Si5–H20", "group": "H", "length_ang": 1.496, "bond_order": 0.89, "charge": -0.17, "angle_from_the_leaving_atom": 88}]}, {"point": "saddle 2", "what": "Between the two ends of its descents, Si5–Si4 breaks.", "unstable_mode_per_cm": "106i", "that_mode_mostly_changes": ["Si4–Si5", "Si5–O7"], "free_energy_at_25_C_kJ_per_mol": {"ωB97M-V": 52.5, "PBE0-D3(BJ)": 55.9, "r²SCAN-D4": 53.0, "LC-ωPBE-D3(BJ)": 67.7, "ωB97M-V in C-PCM": 46.2}, "energy_without_thermal_terms_by_ωB97M-V_kJ_per_mol": -16.2, "centre": "Si5", "centre's_charge": 0.56, "centre's_neighbours": [{"atoms": "Si5–Si4", "group": "SiH₂(Si), which leaves", "length_ang": 2.497, "bond_order": 0.73, "charge": 0.02}, {"atoms": "Si5–Si6", "group": "SiH₂(Si)", "length_ang": 2.359, "bond_order": 0.95, "charge": 0.16, "angle_from_the_leaving_atom": 95}, {"atoms": "Si5–O7", "group": "OH", "length_ang": 1.781, "bond_order": 0.52, "charge": -0.85, "hydrogen_bonds_accepted": 2, "angle_from_the_leaving_atom": 90}, {"atoms": "Si5–H19", "group": "H", "length_ang": 1.535, "bond_order": 0.76, "charge": -0.25, "angle_from_the_leaving_atom": 165}, {"atoms": "Si5–H20", "group": "H", "length_ang": 1.531, "bond_order": 0.83, "charge": -0.21, "angle_from_the_leaving_atom": 85}]}, {"point": "intermediate 2", "what": "an intermediate with the bond broken and a new group on the centre", "molecules": "Si₆H₁₃O⁻ + 3 H₂O", "free_energy_at_25_C_kJ_per_mol": {"ωB97M-V": 23.4, "PBE0-D3(BJ)": 34.1, "r²SCAN-D4": 28.6, "LC-ωPBE-D3(BJ)": 48.1, "ωB97M-V in C-PCM": 20.0}, "energy_without_thermal_terms_by_ωB97M-V_kJ_per_mol": -42.0, "centre": "Si5", "centre's_charge": 0.85, "centre's_neighbours": [{"atoms": "Si5–Si4", "group": "SiH₂(Si), which leaves", "length_ang": 4.154, "bond_order": 0, "charge": -0.3}, {"atoms": "Si5–Si6", "group": "SiH₂(Si)", "length_ang": 2.349, "bond_order": 0.97, "charge": 0.15, "angle_from_the_leaving_atom": 73}, {"atoms": "Si5–O8", "group": "OH", "length_ang": 1.667, "bond_order": 0.74, "charge": -0.88, "hydrogen_bonds_accepted": 2, "angle_from_the_leaving_atom": 45}, {"atoms": "Si5–H19", "group": "H", "length_ang": 1.486, "bond_order": 0.93, "charge": -0.16, "angle_from_the_leaving_atom": 144}, {"atoms": "Si5–H20", "group": "H", "length_ang": 1.49, "bond_order": 0.91, "charge": -0.17, "angle_from_the_leaving_atom": 104}]}, {"point": "saddle 3", "what": "Between the two ends of its descents, H23 moves from O7 to Si4.", "unstable_mode_per_cm": "928i", "that_mode_mostly_changes": ["O7–H23", "Si4–H23"], "free_energy_at_25_C_kJ_per_mol": {"ωB97M-V": 30.3, "PBE0-D3(BJ)": 35.8, "r²SCAN-D4": 23.7, "LC-ωPBE-D3(BJ)": 49.3, "ωB97M-V in C-PCM": 25.8}, "energy_without_thermal_terms_by_ωB97M-V_kJ_per_mol": -24.5, "centre": "Si5", "centre's_charge": 0.86, "centre's_neighbours": [{"atoms": "Si5–Si4", "group": "SiH₂(Si), which leaves", "length_ang": 4.084, "bond_order": 0, "charge": -0.12}, {"atoms": "Si5–Si6", "group": "SiH₂(Si)", "length_ang": 2.354, "bond_order": 0.95, "charge": 0.14, "angle_from_the_leaving_atom": 73}, {"atoms": "Si5–O7", "group": "OH", "length_ang": 1.645, "bond_order": 0.8, "charge": -0.94, "hydrogen_bonds_accepted": 2, "angle_from_the_leaving_atom": 43}, {"atoms": "Si5–H19", "group": "H", "length_ang": 1.491, "bond_order": 0.91, "charge": -0.17, "angle_from_the_leaving_atom": 142}, {"atoms": "Si5–H20", "group": "H", "length_ang": 1.493, "bond_order": 0.9, "charge": -0.18, "angle_from_the_leaving_atom": 109}], "other_changing_bonds": [{"atoms": "Si4–H23", "length_ang": 1.859, "bond_order": 0.51}, {"atoms": "O7–H23", "length_ang": 1.222, "bond_order": 0.4}]}, {"point": "the products' complex", "molecules": "Si₆H₁₃O⁻ + 3 H₂O", "free_energy_at_25_C_kJ_per_mol": {"ωB97M-V": -60.2, "PBE0-D3(BJ)": -38.7, "r²SCAN-D4": -53.7, "LC-ωPBE-D3(BJ)": -43.0, "ωB97M-V in C-PCM": -58.5}, "energy_without_thermal_terms_by_ωB97M-V_kJ_per_mol": -121.8, "centre": "Si5", "centre's_charge": 0.89, "centre's_neighbours": [{"atoms": "Si5–Si4", "group": "SiH₃(Si), which leaves", "length_ang": 5.315, "bond_order": 0, "charge": 0.39}, {"atoms": "Si5–Si6", "group": "SiH₂(Si)", "length_ang": 2.362, "bond_order": 0.93, "charge": 0.13}, {"atoms": "Si5–O7", "group": "O", "length_ang": 1.606, "bond_order": 0.93, "charge": -1.07, "hydrogen_bonds_accepted": 2}, {"atoms": "Si5–H19", "group": "H", "length_ang": 1.5, "bond_order": 0.87, "charge": -0.21}, {"atoms": "Si5–H20", "group": "H", "length_ang": 1.503, "bond_order": 0.87, "charge": -0.21}]}], "barrier": {"at_25_C_kJ_per_mol": {"ωB97M-V": 52.5, "PBE0-D3(BJ)": 55.9, "r²SCAN-D4": 53.0, "LC-ωPBE-D3(BJ)": 67.7, "ωB97M-V in C-PCM": 46.2}, "range_over_the_methods_kJ_per_mol": 21.5, "that_range_as_percent_of_ωB97M-V's_barrier": 41, "by_ωB97M-V_it_runs": "from the separate reactants to saddle 2", "its_parts_by_ωB97M-V_kJ_per_mol": {"energy_in_a_vacuum": -96.8, "the_continuum": 80.6, "zero_point_energy": 12.9, "thermal_enthalpy": -1.3, "minus_T_times_entropy": 57.1}, "the_same_rise_by_the_structures'_B3LYP-D4_kJ_per_mol": 77.2}, "rates": [{"celsius": 25, "barrier_by_ωB97M-V_kJ_per_mol": 52.5, "log10_of_the_rate_per_second_with_1_mol_per_L_of_etchant": {"ωB97M-V": 3.6, "PBE0-D3(BJ)": 3.0, "r²SCAN-D4": 3.5, "LC-ωPBE-D3(BJ)": 0.9, "ωB97M-V in C-PCM": 4.7}, "log10_of_the_dilute_rate_constant_from_the_separate_reactants_by_ωB97M-V_L_per_mol_s": 3.6}, {"celsius": 80, "barrier_by_ωB97M-V_kJ_per_mol": 63.0, "log10_of_the_rate_per_second_with_1_mol_per_L_of_etchant": {"ωB97M-V": 3.5, "PBE0-D3(BJ)": 3.0, "r²SCAN-D4": 3.5, "LC-ωPBE-D3(BJ)": 1.3, "ωB97M-V in C-PCM": 4.5}}], "net_reaction": {"about": "That bond's reaction with the neutral reagent, between separate molecules in the continuum with no explicit water, each at 1 mol/L but for water, which is pure. Against eight measured equilibria, ωB97M-V's net reactions are 28 kJ/mol (109%) too favourable for the four in which HF replaces a borate's OH, and 6 (47%) off on average for the rest.", "smiles": "O + [SiH2]1[SiH2][SiH2][SiH2][SiH2][SiH2]1 >> O[SiH2][SiH2][SiH2][SiH2][SiH2][SiH3]", "free_energy_at_25_C_kJ_per_mol": {"ωB97M-V": -40.9, "PBE0-D3(BJ)": -21.3, "r²SCAN-D4": -32.5, "LC-ωPBE-D3(BJ)": -28.7, "CCSD(T)": -31.7, "ωB97M-V in C-PCM": -41.5}, "energy_without_thermal_terms_by_ωB97M-V_kJ_per_mol": -63.2}, "other_saddles_or_held_points": {"about": "These are the structures' own B3LYP-D4 energies, with no thermal terms, above the reactants' complex. None is on the paths above.", "list": [{"between": ["the reactants' complex", "intermediate 2"], "is_a_saddle": true, "energy_kJ_per_mol": 80.2, "changing_bonds_ang": ["Si–Si 2.37", "Si–O 2.75"]}]}, "starts_in_the_search": 28649, "series": ["SiH₂ in a ring of SiH₂, in which what changes is the ring's size", "SiH₂–SiH₂ in the ring SiH₂(SiH₂)₅ with each etchant"], "structures_ang": {"the separate cluster": ["Si 1.718 -1.123 0.917", "Si 2.062 0.831 -0.339", "Si 0.193 2.237 -0.129", "Si -1.718 1.124 -0.917", "Si -2.062 -0.831 0.338", "Si -0.193 -2.237 0.129", "H 1.510 -0.752 2.344", "H 2.912 -2.012 0.844", "H 3.300 1.531 0.107", "H 2.234 0.463 -1.771", "H 0.000 2.575 1.308", "H 0.406 3.509 -0.875", "H -2.912 2.012 -0.844", "H -1.510 0.753 -2.344", "H -2.234 -0.463 1.771", "H -3.300 -1.531 -0.107", "H -0.406 -3.508 0.876", "H 0.001 -2.576 -1.308"], "the reactants' complex": ["Si -1.993 1.070 -1.154", "Si -0.247 2.629 -1.334", "Si 1.635 1.938 -0.113", "Si 1.051 1.601 2.136", "Si -0.672 0.019 2.345", "Si -2.539 0.709 1.101", "O 2.764 -1.848 1.000", "O 1.073 -1.354 -2.784", "O -1.613 -2.965 -0.368", "O 0.988 -2.848 -0.633", "H -1.573 -0.216 -1.776", "H -3.190 1.556 -1.898", "H -0.718 3.928 -0.776", "H 0.107 2.849 -2.764", "H 2.171 0.676 -0.688", "H 2.704 2.972 -0.209", "H 0.563 2.897 2.687", "H 2.242 1.190 2.929", "H -1.054 -0.120 3.779", "H -0.204 -1.305 1.865", "H -3.645 -0.283 1.213", "H -3.027 1.998 1.667", "H -0.603 -2.919 -0.472", "H 0.225 -0.888 -2.796", "H 1.035 -1.935 -1.950", "H 3.110 -1.067 0.546", "H -1.954 -2.322 -1.006", "H 1.289 -3.727 -0.904", "H 2.075 -2.236 0.359"], "saddle 1": ["Si 2.798 0.273 -0.685", "Si 2.618 2.266 0.541", "Si 0.615 2.210 1.761", "Si -1.213 2.234 0.289", "Si -1.028 0.743 -1.510", "Si 1.102 0.173 -2.303", "O -0.527 -0.787 0.148", "O -2.650 -1.209 1.586", "O -0.448 -3.176 -0.871", "O -2.492 -3.916 0.892", "H 4.143 0.175 -1.321", "H 2.678 -0.865 0.270", "H 3.792 2.452 1.441", "H 2.588 3.421 -0.401", "H 0.549 3.363 2.705", "H 0.611 0.967 2.582", "H -2.451 1.952 1.071", "H -1.346 3.643 -0.195", "H -2.097 -0.279 -1.653", "H -1.462 1.681 -2.642", "H 1.087 -1.201 -2.883", "H 1.523 1.082 -3.413", "H 0.236 -0.664 0.731", "H -1.801 -0.999 1.059", "H -2.446 -0.969 2.501", "H -0.422 -2.233 -0.483", "H 0.431 -3.544 -0.705", "H -2.633 -3.005 1.238", "H -1.754 -3.788 0.252"], "intermediate 1": ["Si 2.339 0.004 1.389", "Si 3.301 1.904 0.402", "Si 1.881 2.654 -1.309", "Si -0.310 2.803 -0.456", "Si -1.294 0.552 0.243", "Si 0.148 0.491 2.099", "O -1.430 -4.000 -1.992", "O -3.462 -2.111 -1.502", "O -0.168 -3.106 0.364", "O -2.009 -1.130 0.550", "H 2.302 -1.104 0.389", "H 3.178 -0.477 2.526", "H 4.688 1.613 -0.067", "H 3.413 2.950 1.460", "H 2.469 3.891 -1.913", "H 1.942 1.616 -2.384", "H -1.083 3.438 -1.587", "H -0.217 3.931 0.541", "H -0.835 0.045 -1.085", "H -2.624 1.224 0.374", "H 0.204 1.810 2.795", "H -0.227 -0.514 3.143", "H -2.185 -3.373 -1.931", "H -3.519 -1.404 -2.162", "H 0.680 -2.664 0.205", "H -0.825 -2.366 0.472", "H -0.890 -3.765 -1.205", "H -2.505 -1.200 1.381", "H -2.961 -1.710 -0.739"], "saddle 2": ["Si 2.654 0.171 -0.879", "Si 2.933 2.014 0.551", "Si 0.936 2.419 1.719", "Si -0.834 2.457 0.167", "Si -1.202 0.435 -1.252", "Si 0.875 0.600 -2.359", "O -1.160 -0.580 0.210", "O -3.412 -1.960 0.957", "O 0.099 -2.982 -0.239", "O -1.918 -4.347 1.168", "H 3.930 -0.097 -1.608", "H 2.374 -1.037 -0.052", "H 4.091 1.807 1.471", "H 3.258 3.201 -0.292", "H 1.106 3.628 2.583", "H 0.744 1.267 2.653", "H -2.047 2.900 0.939", "H -0.541 3.619 -0.735", "H -1.773 -0.827 -1.914", "H -2.139 1.343 -2.054", "H 1.014 -0.316 -3.535", "H 1.119 1.980 -2.877", "H -0.805 -0.148 1.006", "H -2.627 -1.416 0.697", "H -3.717 -1.574 1.791", "H -0.314 -2.098 -0.075", "H 1.010 -2.890 0.080", "H -2.529 -3.577 1.168", "H -1.125 -3.991 0.711"], "intermediate 2": ["Si -0.497 -0.001 2.831", "Si 0.437 -2.123 2.463", "Si 0.671 -2.577 0.169", "Si 1.843 -0.817 -0.882", "Si 0.226 2.824 0.293", "Si 0.972 1.744 2.241", "O -2.355 0.094 -0.967", "O -0.108 1.718 -0.909", "O -0.551 1.633 -3.711", "O -1.522 -1.020 -3.339", "H -1.753 0.140 2.040", "H -0.878 0.161 4.265", "H 1.768 -2.135 3.140", "H -0.404 -3.132 3.176", "H -0.734 -2.688 -0.339", "H 1.200 -3.980 0.089", "H 2.218 -1.525 -2.176", "H 3.161 -0.982 -0.144", "H -1.048 3.535 0.577", "H 1.214 3.832 -0.184", "H 1.007 2.753 3.341", "H 2.358 1.226 2.084", "H -2.330 -0.470 -0.178", "H 0.566 0.935 -0.943", "H -0.384 1.818 -2.764", "H -1.591 0.707 -0.861", "H -0.854 0.699 -3.702", "H -0.791 -1.631 -3.161", "H -1.838 -0.737 -2.446"], "saddle 3": ["Si 0.072 -2.718 -1.131", "Si -1.287 -1.640 -2.714", "Si -1.980 0.463 -1.932", "Si -0.110 1.691 -1.189", "Si 2.337 -0.579 1.164", "Si 2.175 -1.675 -0.913", "O 1.086 0.470 1.372", "O 0.793 2.706 2.855", "O -1.373 -0.429 2.123", "O -1.989 2.309 2.451", "H -0.616 -2.718 0.191", "H 0.268 -4.148 -1.511", "H -2.441 -2.527 -3.049", "H -0.487 -1.489 -3.964", "H -2.919 0.185 -0.802", "H -2.827 1.076 -3.005", "H -0.656 3.096 -1.069", "H 0.706 1.791 -2.458", "H 2.298 -1.627 2.224", "H 3.656 0.110 1.287", "H 3.241 -2.717 -0.991", "H 2.395 -0.751 -2.060", "H 0.656 0.964 0.340", "H 1.178 3.427 2.335", "H 0.990 1.884 2.333", "H -1.737 -0.897 1.356", "H -0.456 -0.173 1.848", "H -1.919 1.340 2.306", "H -1.056 2.575 2.601"], "the products' complex": ["Si -2.426 0.401 -1.328", "Si -0.890 1.930 -2.234", "Si 1.306 1.484 -1.530", "Si 1.845 -0.757 -1.965", "Si -0.908 1.083 2.192", "Si -2.890 0.892 0.920", "O 0.059 -0.181 1.980", "O 2.120 -3.141 1.307", "O -0.629 -2.513 1.077", "O 2.632 -0.463 1.996", "H -1.845 -0.966 -1.447", "H -3.670 0.420 -2.151", "H -0.909 1.843 -3.723", "H -1.280 3.319 -1.863", "H 1.463 1.776 -0.083", "H 2.254 2.360 -2.276", "H 3.211 -1.090 -1.481", "H 1.799 -0.998 -3.433", "H -0.288 2.389 1.793", "H -1.326 1.286 3.621", "H -3.792 -0.174 1.450", "H -3.674 2.164 0.942", "H 0.873 -1.668 -1.314", "H 1.150 -3.035 1.183", "H 2.416 -2.227 1.517", "H -0.837 -2.393 0.138", "H -0.412 -1.581 1.414", "H 1.635 -0.273 1.984", "H 3.011 0.110 1.314"]}, "run_times": ["search by a learned potential (OrbMol-v2) plus a model of solvation, 3 runs (29 atoms): 593 to 882 s each on 32 vCPUs (AMD EPYC).", "convergence of saddles, with the descents to their ends, by B3LYP-D4 in C-PCM water, in PySCF, 10 runs (29 atoms): 304 to 1,199 s each on 16 vCPUs (AMD EPYC, Intel Xeon).", "relaxation of the lowest candidates by B3LYP-D4 in C-PCM water, in PySCF, 8 runs (29 atoms): 87 to 618 s each on 16 vCPUs (AMD EPYC, Intel Xeon).", "vibrations by B3LYP-D4 in C-PCM water, in PySCF, 7 runs (29 atoms): 550 to 774 s each on 32 vCPUs (AMD EPYC, Intel Xeon).", "def2-TZVPD single points in PySCF, in four functionals in SMD water, and in ωB97M-V also in C-PCM and a vacuum, 12 runs (3 to 29 atoms): 18 to 1,357 s each on 4 vCPUs (AMD EPYC, Intel Xeon).", "search by a learned potential (OrbMol-v2) plus a model of solvation, 4 runs (11 to 21 atoms): 30 to 298 s each on 16 vCPUs (AMD EPYC, Intel Xeon).", "relaxation of the lowest candidates by B3LYP-D4 in C-PCM water, in PySCF, 2 runs (18 to 21 atoms): 118 to 285 s each on 8 vCPUs (AMD EPYC).", "vibrations by B3LYP-D4 in C-PCM water, in PySCF, 2 runs (18 to 21 atoms): 221 to 434 s each on 16 vCPUs (AMD EPYC).", "relaxation of the lowest candidates by B3LYP-D4 in C-PCM water, in PySCF, 2 runs (3 to 11 atoms): 17 to 108 s each on 4 vCPUs (AMD EPYC).", "vibrations by B3LYP-D4 in C-PCM water, in PySCF, 2 runs (3 to 11 atoms): 7 to 101 s each on 4 vCPUs (AMD EPYC).", "search by a learned potential (OrbMol-v2) plus a model of solvation (3 atoms): 10 s on 4 vCPUs (AMD EPYC)."]}